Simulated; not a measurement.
{"formula": "Ba2Cu(BO3)2", "space_group": "C2/m", "property": "band gap", "method": {"name": "HSE06, without phonons or spin–orbit coupling", "program": "our DFT code", "known_error": "In our tests on nine magnetic oxides of copper, HSE06's gap was always wider than the measured one, by 1.4 eV on average."}, "notes": ["Whether the gap is direct is judged in the zone of the magnetic cell, which is twice as large as the crystal's primitive cell and folds its bands.", "Excitations within a partly filled d shell can absorb light far below this gap.", "The remaining notes are on the crystal's structure and ground state.", "r²SCAN can choose the wrong magnetic order, or give one to a crystal that really has none."], "caution": "The crystal's structure or ground state is in some doubt; see the notes after the results.", "structure": {"cell": {"a": 10.695, "b": 5.044, "c": 6.171, "beta": 115.59}, "sites": [["Ba", "4i", 0.1945, 0, 0.6961], ["Cu", "2a", 0, 0, 0], ["B", "4i", 0.4816, 0, 0.2233], ["O", "4i", 0.3447, 0, 0.1709], ["O", "8j", 0.0561, 0.2644, 0.255]], "relaxed_in": "r²SCAN", "starting_structure": "a calculated one from the Alexandria database"}, "values": {"band_gap_eV": 3.87, "gap_type": "indirect", "least_direct_gap_eV": 3.95, "sizes_of_the_largest_moments_within_atomic_spheres_μB": {"Cu": 0.72}}, "ground_state": {"method": "r²SCAN", "program": "our DFT code", "energy_above_hull_meV_per_atom": 6, "band_gap_eV": 1.79, "magnetic_order": "antiferromagnetic"}, "repeats": [{"of": "relaxation and ground state", "report": ["VASP relaxed Ba₂Cu(BO₃)₂ again in r²SCAN, from our DFT code's structure but with its own starting spins, with VASP's own PAW files and energies of the elements. Our DFT code's values are in brackets.", "It has space group C2/m, with a = 10.703 Å (10.695 Å), b = 5.041 Å (5.044 Å), c = 6.171 Å (6.171 Å), β = 115.56° (115.59°), and no atom shifted by more than 0.006 Å within the cell.", "Formation energy: −2.589 eV per atom (−2.588).", "Volume: 13.65 Å³ per atom (13.65).", "Gap in HSE06: 4.01 eV (3.87).", "Gap in r²SCAN: 1.75 eV (1.79).", "Net moment: 0.00 μB per formula unit (0.00).", "Largest site moment: 0.62 μB (0.63).", "Magnetism: antiferromagnetic, with no net moment. Spins are opposed in all of the Cu–Cu pairs at 5.04 Å and in half at 5.92 Å. The spins form alternating (110) layers, 4.5 Å apart. The moments within atomic spheres, whose radii are about 0.4 of each atom's shortest bond and so grow with it, are Cu ±0.62, O2 ±0.05 μB.", "This is the lowest state found from seven collinear starts. On the structure relaxed from parallel spins, rougher runs with fewer k-points give the states these energies in meV per Cu, by the share of Cu–Cu pairs that are opposed: this order (all at 5.05 Å, half at 5.91 Å and none at 6.17 Å), −55; all at 5.05 Å, half at 5.91 Å and all at 6.17 Å, −54; parallel, 0; none at 5.05 Å, none at 5.91 Å and all at 6.17 Å, 0.0. With each relaxed and with the full k-points, this state lies 55 meV per Cu below parallel spins. The list leaves out further states, from +0.3 up."], "run_times": {"this_calculation": ["The learned potential PET-OMat, finite-difference Hessian to precondition DFT's relaxation, 2 runs: 8 s (11 atoms) and 10 s (22 atoms) on 4 vCPUs (Intel Xeon)."]}}, {"of": "a hybrid functional", "report": ["VASP repeated HSE06 on the ground state's structure, at the same band edges, and found a gap of 3.90 eV. It ran on a coarse k-mesh. Its gap is corrected by the change in our DFT code's from that mesh to a finer one, which is +0.02 eV and is included in that figure.", "Moments in HSE06: Cu 0.72 (0.63 before) μB, with a net moment of 0.00 μB per formula unit."], "run_times": {"this_calculation": ["Our DFT code, HSE06 single point with band energies (22 atoms, 4 k-points, bands at 2 k-points, spin-polarised): 16 s on 16 vCPUs (AMD EPYC)."]}}], "notes_on_the_results": {"notes": ["The remaining notes are on the crystal's structure and ground state.", "The crystal lies 6 meV per atom above another structure of this formula, one from the Materials Project in space group Pnma."]}, "run_times": {"this_property": ["Our DFT code, HSE06 single point with band energies (22 atoms, 24 k-points, bands at 5 k-points, spin-polarised): 54 s on 16 vCPUs (AMD EPYC)."]}}